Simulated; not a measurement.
{"formula": "NpCr2Si2C", "space_group": "P4/mmm", "property": "electric field gradients and quadrupole couplings", "method": {"name": "r²SCAN", "program": "dft", "known_error": "In our tests on 74 crystals, none a known magnet or with a U, 83 quadrupole couplings lay typically 10% from the measured ones, but small ones can be far off, and in four salts with nearly degenerate d orbitals Fe's Mössbauer splittings were mostly 1.6 to 3 times too large."}, "notes": ["The gradients are for atoms at rest. Vzz is the tensor's principal value of largest size. A coupling is the size of eQVzz/h, for the isotope's tabulated quadrupole moment Q (Stone, IAEA, INDC(NDS)-0833, 2021).", "Spin–orbit coupling is left out, which can move the gradients at and beside Np. In our tests it moved some heavy elements' by next to nothing, and Bi's in Bi₂Se₃ by over half.", "The gradients are those of the magnetic state, whose order, uneven filling of the orbitals or slight distortion can give a site a gradient or an asymmetry that the structure's symmetry forbids. Where it makes a site's atoms differ, the largest is given. An NQR line leaves out the hyperfine field of that order, which would split it.", "The remaining notes are on the crystal's structure and ground state.", "A partly filled 5f shell has several states in r²SCAN, and a calculation can end in one that is up to 0.1 eV per atom above the lowest, with another gap and another ranking of the magnetic orders. In our tests, r²SCAN's volumes for metals with moments on uranium, plutonium or americium ran from 6% too small to 15% too large.", "The ground state's moments on neptunium are the spins alone, without the orbital moments that spin–orbit coupling brings. The real moments on neptunium, and their order, may be quite different, and in many such metals they vanish.", "DFT can miss strong correlation in the 5f bands of neptunium, so the real states at the Fermi level may be quite different.", "r²SCAN can give a metal moments that are too large, or that the real one lacks, and can choose the wrong order."], "caution": "Some of these results are doubtful; see the notes after them.", "values": {"sites": {"Np": {"Vzz_1e21_V_per_m2": null}, "Cr": {"Vzz_1e21_V_per_m2": -5.53, "asymmetry": 0.16, "Vzz_axis": "at right angles to c (towards a neighbouring C)", "isotope": "53Cr", "quadrupole_coupling_size_MHz": 20.1, "highest_NQR_line_MHz": 10.1}, "Si": {"Vzz_1e21_V_per_m2": 1.84, "asymmetry": 0.0}, "C": {"Vzz_1e21_V_per_m2": 2.16, "asymmetry": 0.0}}}, "structure": {"cell": {"a": 3.946, "c": 5.437}, "sites": [["Np", "1a", 0, 0, 0], ["Cr", "2e", 0, 0.5, 0.5], ["Si", "2h", 0.5, 0.5, 0.2198], ["C", "1b", 0, 0, 0.5]], "relaxed_in": "r²SCAN", "starting_structure": "a calculated one, made by putting other elements into a structure from the Materials Project or the Crystallography Open Database and relaxing it with the learned potential PET-OMat"}, "ground_state": {"method": "r²SCAN", "program": "dft", "energy_above_hull_meV_per_atom": 0, "magnetic_order": "ferromagnetic"}, "notes_on_the_results": {"notes": ["In 10²¹ V/m², Vzz comes out as −12.4 (asymmetry 0.00) at Np. That isn't given as a value, since the f shell may be partly filled, and this calculation can't be relied on for which of its orbitals are filled.", "By Löwdin's projections, Cr's d orbitals hold 5.15 electrons, and dxy + dx²−y² − (dxz + dyz)/2 − dz² is +0.22, with z along the axis of Vzz. These counts move charge from anions to cations, so they compare only between sites with like neighbours, and to about 0.03 electron. A positive imbalance makes Vzz more positive, but uneven p orbitals, which aren't counted, often outweigh it.", "At Si and C, a coarser mesh of k-points may change the gradient by up to a quarter, or by 0.04 × 10²¹ V/m² where it is small."]}, "run_times": {"this_property": ["r²SCAN single point with electric field gradients, 2 runs (6 atoms, spin-polarised): 22 s (4,500 k-points) and 25 s (2,048 k-points) on 16 vCPUs.", "r²SCAN single point (6 atoms, 972 k-points, spin-polarised): 66 s on 4 vCPUs (Intel Xeon).", "Together these used 17 vCPU-minutes."]}}